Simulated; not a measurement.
{"formula": "Y2NiMnO6", "space_group": "C2/m", "property": "Bader charges", "method": {"name": "r²SCAN+U (U = 2.4 eV on Ni and 1.7 eV on Mn), with Bader's analysis of the density", "program": "our DFT code", "known_error": "In our tests on over 100 crystals, our DFT code's and VASP's mean charges of an element differed by 0.01 e in the median, and by about 0.3 e at most, in perchlorates, where our DFT code's match a calculation with all the electrons."}, "notes": ["A Bader charge is not an oxidation state: in a salt it's usually smaller, and in an alloy it also counts how the atoms share the space.", "Our own script averages the atoms' charges, and gives any maximum of the density on a bond between two like atoms of a non-metal or metalloid to those atoms.", "The remaining notes are on the crystal's structure and ground state.", "In our tests on oxides, the gap in r²SCAN with a U missed measured ones by 0.5 eV on average, and was about as often too wide as too narrow.", "r²SCAN+U can choose the wrong magnetic order, or give one to a crystal that really has none."], "caution": "The crystal's structure or ground state is in some doubt; see the notes after the results.", "structure": {"cell": {"a": 9.28, "b": 5.295, "c": 5.368, "beta": 124.45}, "sites": [["Y", "4i", 0.2493, 0, 0.7291], ["Ni", "2a", 0, 0, 0], ["Mn", "2d", 0, 0.5, 0.5], ["O", "4i", 0.2619, 0, 0.1553], ["O", "8j", 0.0618, 0.2545, 0.3211]], "relaxed_in": "r²SCAN+U (U = 2.4 eV on Ni and 1.7 eV on Mn)", "starting_structure": "a calculated one from the Alexandria database"}, "values": {"mean_charges_e": {"Y": 2.24, "Ni": 1.34, "Mn": 1.98, "O": -1.3}, "mean_basin_volumes_Å3": {"Y": 12.4, "Ni": 8.1, "Mn": 6.5, "O": 11.6}}, "ground_state": {"method": "r²SCAN+U", "program": "our DFT code", "energy_above_hull_meV_per_atom": 54, "magnetic_order": "ferromagnetic"}, "notes_on_the_results": {"notes": ["The remaining notes are on the crystal's structure and ground state.", "The crystal lies 54 meV per atom above another structure of this formula, one from the Materials Project in space group P2_1/c."]}, "run_times": {"this_property": ["Our DFT code, r²SCAN+U single point with Bader charges (10 atoms, 384 k-points, spin-polarised): 31 s on 16 vCPUs (AMD EPYC)."]}}